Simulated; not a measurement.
{"formula": "Sc10Ge3Si3", "space_group": "P-62m", "property": "relaxed structure and formation energy", "method": {"name": "r²SCAN", "program": "dft", "known_error": "On alloys and other crystals with few anions or none in our tests, it missed measured formation enthalpies by 0.05 eV per atom and volumes by 1.5% on average. Its competing phases and elements may have used any of our builds. Put on one zero, their energies agreed within 0.13 meV per atom in nine of ten, but about one magnetic run in fifty ended in another state."}, "notes": ["A learned potential took the relaxation's first steps, and DFT finished it. No distortion of lower symmetry was looked for, except any that an order of spins or orbitals brings, so the crystal may be unstable against one.", "The hull is built from a list of measured and predicted phases of these elements, in the same method. Most of those were relaxed by a learned potential and then loosely by DFT, which in a few left the potential's cell as it was.", "In our tests the cohesive energies of 22 transition metals missed by 0.4 eV per atom on average, and a compound carries its elements' errors in proportion.", "The states at the Fermi level are averaged over about 0.1 eV.", "A label such as Sc1 counts that element's sites, in the structure's order.", "The formation energy is relative to hcp Sc (ferromagnetic in r²SCAN, unlike the real metal; the moments lower that metal by about 40 meV per Sc atom), diamond Ge and diamond Si.", "Our list of phases has no other structure of this formula, so none was compared."], "structure": {"cell": {"a": 7.91, "c": 5.869}, "sites": [["Sc", "3f", 0.2415, 0, 0], ["Sc", "3g", 0.7585, 0, 0.5], ["Sc", "4h", "1/3", "2/3", 0.2529], ["Ge", "3f", 0.606, 0, 0], ["Si", "3g", 0.3934, 0, 0.5]], "relaxed_in": "r²SCAN", "before_relaxation": {"source": "a guess, made by putting other elements into another crystal's structure, and relaxing or resizing it with learned potentials", "space_group": "P-62m", "cell": {"a": 7.916, "c": 5.865}, "sites": [["Sc", "3f", 0.2417, 0, 0], ["Sc", "3g", 0.7592, 0, 0.5], ["Sc", "4h", "1/3", "2/3", 0.2514], ["Ge", "3f", 0.6066, 0, 0], ["Si", "3g", 0.3935, 0, 0.5]]}}, "values": {"formation_energy_eV_per_atom": -0.864, "energy_above_hull_meV_per_atom": 0, "cohesive_energy_eV_per_atom": 4.98, "band_gap_eV": 0.0, "states_at_fermi_level_per_eV_per_atom": 0.56, "unenhanced_sommerfeld_coefficient_mJ_per_K2_per_mol_of_atoms": 1.32, "density_g_per_cm3": 3.93, "volume_Å3_per_atom": 19.88, "magnetic_order": "none", "dimensions_of_bonding": 3, "is_polar": false, "nearest_neighbours_Å": {"Sc–Ge": 2.72, "Sc–Si": 2.72}, "neighbours": {"Sc1": "3 Ge (2 at 2.72 and 1 at 2.88 Å), 2 Si at 3.17 Å and 10 Sc (2 at 3.31, 4 at 3.41 and 4 at 3.50 Å)", "Sc2": "3 Si (2 at 2.72 and 1 at 2.89 Å), 2 Ge at 3.17 Å and 10 Sc (2 at 3.31, 4 at 3.39 and 4 at 3.50 Å)", "Sc3": "3 Si at 2.83 Å, 3 Ge at 2.85 Å and 8 Sc (2 at 2.90 to 2.97 and 6 at 3.39 to 3.41 Å)", "Ge": "9 Sc at 2.72 to 3.17 Å", "Si": "9 Sc at 2.72 to 3.17 Å"}, "shortest_distances_of_other_pairs_Å": {"Ge–Si": 3.38}, "lowest_mixture_of_other_formulas": [{"formula": "Sc5Ge3", "space_group": "P6_3/mcm", "share_of_atoms": 0.5, "formation_energy_eV_per_atom": -0.919, "structure_is_from": "the Materials Project"}, {"formula": "Sc5Si3", "space_group": "P6_3/mcm", "share_of_atoms": 0.5, "formation_energy_eV_per_atom": -0.81, "structure_is_from": "the Materials Project"}], "energy_above_that_mixture_meV_per_atom": 0}, "notes_on_the_results": {"notes": ["The relaxed crystal is itself among the listed phases, one built by analogy with a form of Y₁₀Ge₃Si₃.", "No lower state came from starting with parallel or opposed spins."]}, "run_times": {"relaxation_and_ground_state": ["The learned potential PET-MAD, first guess at the structure, which DFT may not use (16 atoms): 17 s on 4 vCPUs (AMD EPYC).", "r²SCAN single point, 7 runs (16 atoms): from 15 s (175 k-points, light settings) to 59 s (175 k-points, spin-polarised, light settings) on 4 vCPUs (AMD EPYC), summing to 4.3 min.", "r²SCAN single point, 5 runs: from 14 s (16 atoms, 441 k-points) to 41 s (16 atoms, 175 k-points, spin-polarised, light settings) on 16 vCPUs (AMD EPYC), summing to 2.8 min.", "r²SCAN relaxation (16 atoms, 175 k-points, 4 steps): 11 s on 16 vCPUs (AMD EPYC).", "r²SCAN single point with band energies (16 atoms, 175 k-points, bands at 92 k-points): 25 s on 16 vCPUs (AMD EPYC).", "Together these used 73 vCPU-minutes."]}}